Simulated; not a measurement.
{"film": "amorphous Ga–Zn oxide (Ga:Zn = 1:1)", "defect": "an oxygen vacancy", "method": "Plane-wave PAW DFT in VASP 6.6.1, with the potentials In_d, Ga_d_GW, Zn, O and H, at 450 eV, in a periodic amorphous cell of about 72 metal atoms, made self-consistent at the one k-point (¼, ¼, ¼). Each run begins with a rough one in PBEsol, which in a charged cell gives a BRMIX warning, as it starts from neutral atoms. Every run is a single point at a structure that r²SCAN relaxed in our DFT code, in a cell that a learned potential had quenched. A defect's structure is a minimum from a search about one site. It needn't be the lowest there, nor its charge the stable one. The cell has one defect for about 100 O, and a uniform background cancels any charge. Its O are matched to the perfect film's by the least movement, which also names any vacant site, and a distance from the defect is from the nearest of that site and its H. r²SCAN and LAK are meta-GGAs, and HSE06 is a screened hybrid. A shift is a core electron's binding energy, as XPS sees it, less its element's mean in the perfect cell. An initial-state shift has no hole, and is that of the depth of r²SCAN's 1s level, for the metals too. A shift with the hole comes from the cost in total energy of taking an electron from one atom's O 1s, In 3d, Ga 2p or Zn 2p shell and out of the cell, while the valence electrons relax, without spin, and the atoms and the other core electrons are held. That cost less the 1s level's depth is set against its mean over eight O, or two atoms of that metal, drawn at random from the perfect cell, and the difference is added to the initial-state shift. A defect's cell is aligned with the perfect one on the levels of the half of the atoms that lie furthest from the defect. The atoms described are any hydroxyl's O, the nearest metal to any H on metal and, where electrons are trapped, the nearby metal or pair of metals whose spheres gain most s electrons in r²SCAN. Beside an H, those must also match the metals that hold the electrons in our DFT code. If that leaves no O or no metal, the most changed one is added, which is that within 4 Å whose 1s level the defect moves most, up or down. In, Ga and Zn count as bonded to O within 2.65, 2.35 and 2.5 Å, and to H within 2.45, 2.2 and 2.25, and H to O within 1.3.", "film's_making": "The film is modelled by 8 cubic, periodic and stoichiometric cells of 162 atoms, with no surface and no hydrogen of their own. A learned potential cooled each from a melt, at 10 K/ps from 1,900 to 700 K, at no pressure. r²SCAN relaxed the cells to zero pressure, though a cube keeps a shear stress of about 1 GPa, and aged them: it put a vacancy (neutral, and +2) or a proton at each O, or a hydride beside each metal atom, relaxed, undid that and relaxed again, and kept any form that was over 0.04 eV lower with no O–O or metal–metal bond. A wider search can still find lower ones. A sputtered or ALD film isn't made so, and its structure may differ.", "known_errors": "An initial-state shift can have the wrong sign beside a defect: in our first 450 or so defects, r²SCAN's hole added 0.4 to 1.0 eV at a hydroxyl, and took 0.3 to 1.0 eV from a metal with trapped electrons, 0.2 ± 0.1 from a hydride's metal and 0.1 ± 0.2 from an O beside a vacancy. Beside a charged defect that was alone, with no free carriers, the shifts would be roughly 0.2 eV higher for each positive charge and lower for each negative one, which can be 100% of them, and that isn't added. The few drawn atoms leave the zero of the shifts with a hole unsure by about 0.04 eV, or 8% of a shift of 0.5 eV. In five defects' cells, a cutoff of 600 eV or four k-points moved r²SCAN's shifts by at most 0.01 eV, or 2% of their mean size. Between gases, such shifts were within about 5% of those of PySCF with all electrons, though each metal had only two or three gases. No larger cell was tried, and no second code has repeated a film.", "lab_check": "Against hydroxyls' measured O 1s shifts in eight crystalline hydroxides and oxyhydroxides, r²SCAN's were 14% (0.16 eV) off on average, mostly too small, which passes our bar of 25%. LAK's and HSE06's were 12% off. In amorphous InGaZnO₄, ZnGa₂O₄ and ZnAl₂O₄, seven separations of O 1s from a metal's line, less the same in that metal's own oxide, were 92% (0.23 eV) off in r²SCAN, which misses that bar, though the sources themselves scatter by 0.1 to 0.3 eV. The shifts of metal–metal bonds in GaSe and InSe had the right sign and were 33% too small, but are too few for a test. No shift at a vacancy or a hydride was checked.", "series": "XPS shifts: oxygen vacancies in amorphous Ga–Zn oxide (Ga:Zn = 1:1)", "cell": {"name": "cell 5, site 148", "atoms_with_no_defect": "Ga36 Zn36 O90", "side_Å": 12.7, "film's_density_g/cm³": 5.17}, "charge": "+2", "metals_about_the_vacant_site_in_the_perfect_film": "Ga2Zn", "atoms_within_4_Å_of_the_defect_or_described_below,_by_their_numbers_in_this_cell,_xyz_in_Å": "the vacant site: 0.00 0.00 0.00; Ga 31: 1.69 -1.78 1.15; O 134: 1.02 -2.52 -0.35; O 160: -1.99 -0.16 -2.09; O 99: 1.24 -0.89 2.70; O 78: 2.76 1.32 -0.60; Ga 4: -1.84 1.32 2.19; O 153: -1.99 -0.44 2.48; O 139: -2.61 1.89 0.60; Ga 1: -2.93 1.11 -1.15; O 92: -2.09 -2.66 0.18; O 151: -0.30 2.06 2.71; Zn 48: -0.56 0.59 -3.35; Ga 11: -0.61 -3.39 -0.55; O 133: 0.30 2.21 -2.71; O 83: 3.29 -1.18 0.52; Ga 12: -2.20 -2.15 1.90; Zn 67: 2.15 2.00 -2.32; Zn 37: 0.93 0.81 3.55; Ga 16: 3.71 -0.20 -1.30; Zn 53: 1.04 3.82 0.12", "about_this_form": ["The film doesn't go back once this defect is undone, so its changes include a lasting rearrangement."], "atoms": [{"line": "O 1s of atom 139", "is": "the most changed O within 4 Å", "neighbours_(and_how_many_O_each_metal_has)": "Ga at 1.85 Å (4 O), Ga at 1.94 Å (4 O), Ga at 2.00 Å (5 O), Zn at 2.13 Å (4 O)", "from_the_defect_Å": 3.28, "in_the_perfect_film": "Ga at 1.92 Å (4 O), Ga at 1.95 Å (4 O), Ga at 1.98 Å (4 O), Zn at 2.22 Å (4 O)", "moved_from_there_Å": 0.27, "initial-state_shift_in_r²SCAN_eV": 0.99, "of_which_the_change_from_the_perfect_film_eV": -0.25, "shift_with_the_hole_eV": {"r²SCAN": 0.98, "LAK": 0.99, "HSE06": 1.04}}, {"line": "Ga 2p of atom 31", "is": "the most changed metal within 4 Å", "neighbours": "O at 1.80, 1.82, 1.85 and 1.98 Å; nearest metal Ga at 2.72 Å", "from_the_defect_Å": 2.71, "in_the_perfect_film": "O at 1.84, 1.84, 1.85 and 1.88 Å; nearest metal Ga at 3.10 Å", "moved_from_there_Å": 0.88, "initial-state_shift_in_r²SCAN_eV": 0.61, "of_which_the_change_from_the_perfect_film_eV": 0.36, "shift_with_the_hole_eV": {"r²SCAN": 0.56, "LAK": 0.58, "HSE06": 0.61}}], "other_atoms_within_4_Å": {"columns": "the atom (and its neighbours), its distance from the defect in Å, its initial-state shift in r²SCAN, and the change in that from the perfect film, in eV", "rows": ["O 134 (Ga2Zn) 2.74 0.30 0.21", "O 160 (Ga2Zn) 2.89 0.23 0.03", "O 99 (Ga2Zn) 3.10 0.65 0.11", "O 78 (Ga2Zn) 3.12 -0.38 -0.06", "Ga 4 (4 O) 3.15 0.38 0.01", "O 153 (Ga2Zn) 3.21 -0.03 -0.10", "Ga 1 (4 O) 3.34 0.42 0.05", "O 92 (Ga2Zn) 3.39 -0.40 -0.12", "O 151 (Ga2Zn) 3.42 0.14 -0.22", "Zn 48 (4 O) 3.45 -0.24 -0.09", "Ga 11 (4 O) 3.49 -0.23 -0.22", "O 133 (GaZn2) 3.51 -0.36 0.14", "O 83 (Ga3) 3.53 0.43 0.04", "Ga 12 (4 O) 3.62 -0.27 -0.01", "Zn 67 (4 O) 3.74 -0.34 -0.15", "Zn 37 (4 O) 3.76 -0.01 -0.23", "Ga 16 (5 O) 3.93 0.07 0.06", "Zn 53 (3 O) 3.96 0.97 0.28"]}, "initial-state_shifts_in_r²SCAN_of_the_cell's_89_O": {"mean_change_from_the_perfect_film_of_the_10_within_4_Å_eV": -0.02, "greatest_eV": {"here": 0.99, "at_the_same_sites_in_the_perfect_film": 1.25}, "number_over_+0.8_eV": {"here": 3, "at_the_same_sites_in_the_perfect_film": 1}}, "rough_addition_to_the_shifts_beside_the_defect_if_it_were_alone,_with_no_background_or_free_carriers,_as_a_point_charge_in_the_film's_calculated_static_permittivity_eV": 0.49, "mean_seconds_for_one_hole_on_16_vCPUs,_with_the_last_two_starting_from_r²SCAN's_orbitals": {"the start in PBEsol": 268, "r²SCAN": 336, "LAK": 368, "HSE06": 3178}, "run_times": ["r²SCAN ground state, with core levels and field gradients, in VASP, 2 runs (161 to 162 atoms): 508 to 818 s each on 16 vCPUs (AMD EPYC, Intel Xeon).", "single points with a core hole in r²SCAN, then LAK, then HSE06, in VASP, 2 runs (161 atoms): 3,641 to 4,660 s each on 16 vCPUs (AMD EPYC).", "LAK ground state, with core levels and field gradients, in VASP (161 atoms): 585 s on 16 vCPUs (AMD EPYC).", "HSE06 ground state, with core levels and field gradients, in VASP (161 atoms): 3,060 s on 16 vCPUs (Intel Xeon)."]}